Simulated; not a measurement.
{"formula": "CoRhAl2", "space_group": "P4/mmm", "property": "relaxed structure and formation energy", "method": {"name": "r²SCAN", "program": "our DFT code", "known_error": "On magnetic metals in our tests, it missed measured formation enthalpies by 0.08 eV per atom and volumes by 2% on average. Its competing phases and elements may have used any of our builds. Put on one zero, their energies agreed within 0.13 meV per atom in nine of ten, but about one magnetic run in fifty ended in another state."}, "notes": ["A learned potential took the relaxation's first steps, and DFT finished it. No distortion of lower symmetry was looked for, except any that an order of spins or orbitals brings, so the crystal may be unstable against one.", "The hull is built from a list of measured and predicted phases of these elements, in the same method. Most of those were relaxed by a learned potential and then loosely by DFT, which in a few left the potential's cell as it was.", "In our tests the cohesive energies of 22 transition metals missed by 0.4 eV per atom on average, and a compound carries its elements' errors in proportion.", "The states at the Fermi level are averaged over about 0.1 eV.", "The formation energy is relative to ferromagnetic fcc Co (lower in r²SCAN than its usual form), fcc Rh and fcc Al.", "r²SCAN puts the magnetic metals Cr, Fe and Co too low in energy beside many of their compounds, so one that has been made can seem unstable, most of all where that element is among its competing phases. In our tests, the formation energies of CoSb, Co₂P, Zr₂Co, HfCo₂, FeGe, FeSi and Cr₃Si lay about 0.1 to 0.2 eV per atom above measured ones, but those of Pt's alloys with Cr or Fe (CrPt₃, FePt, FePt₃ and Fe₃Pt) lay about as far below.", "r²SCAN can give a metal moments that are too large, or that the real one lacks, and can choose the wrong order."], "caution": "Some of these results are doubtful; see the notes after them.", "structure": {"cell": {"a": 2.922, "c": 5.771}, "sites": [["Co", "1a", 0, 0, 0], ["Rh", "1b", 0, 0, 0.5], ["Al", "2h", 0.5, 0.5, 0.2359]], "relaxed_in": "r²SCAN", "before_relaxation": {"source": "a calculated one from the Alexandria database", "space_group": "P4/mmm", "cell": {"a": 2.94, "c": 5.83}, "sites": [["Co", "1a", 0, 0, 0], ["Rh", "1b", 0, 0, 0.5], ["Al", "2h", 0.5, 0.5, 0.2364]]}}, "values": {"formation_energy_eV_per_atom": -0.844, "energy_above_hull_meV_per_atom": 8, "cohesive_energy_eV_per_atom": 5.18, "band_gap_eV": 0.0, "states_at_fermi_level_per_eV_per_atom": 0.22, "unenhanced_sommerfeld_coefficient_mJ_per_K2_per_mol_of_atoms": 0.52, "density_g_per_cm3": 7.27, "volume_Å3_per_atom": 12.32, "magnetic_order": "antiferromagnetic", "kind_of_order_is_decided_in_this_method": false, "net_moment_μB_per_formula_unit": 0.0, "dimensions_of_bonding": 3, "is_polar": false, "nearest_neighbours_Å": {"Co–Al": 2.47, "Rh–Al": 2.57}, "neighbours": {"Co": "8 Al at 2.47 Å and 2 Rh at 2.89 Å", "Rh": "8 Al at 2.57 Å, 2 Co at 2.89 Å and 4 Rh at 2.92 Å", "Al": "4 Co at 2.47 Å, 4 Rh at 2.57 Å and 5 Al (1 at 2.72 and 4 at 2.92 Å)"}, "shortest_distances_of_other_pairs_Å": {"Co–Co": 2.92}, "lowest_mixture_of_other_formulas": [{"formula": "CoAl", "space_group": "Pm-3m", "share_of_atoms": 0.5, "formation_energy_eV_per_atom": -0.537, "structure_is_from": "the Materials Project"}, {"formula": "RhAl", "space_group": "Pm-3m", "share_of_atoms": 0.5, "formation_energy_eV_per_atom": -1.167, "structure_is_from": "the Materials Project"}], "energy_above_that_mixture_meV_per_atom": 8}, "repeats": [{"of": "relaxation and ground state", "report": ["VASP relaxed CoRhAl₂ again in r²SCAN, from our DFT code's structure but with its own starting spins, with VASP's own PAW files and energies of the elements. Our DFT code's values are in brackets.", "It has space group P4/mmm, with a = 2.918 Å (2.922 Å), c = 5.772 Å (5.771 Å).", "Formation energy: −0.846 eV per atom (−0.844).", "Volume: 12.29 Å³ per atom (12.32).", "Gap: 0.00 eV (0.00).", "Net moment: 0.36 μB per formula unit (0.00).", "Largest site moment: 0.61 μB (0.63).", "Magnetism: undecided, since the lowest states are too close to rank with confidence. One has opposed spins and no net moment, and the results here are for another, which is ferromagnetic, with a net moment of 0.36 μB per formula unit (μ₀M = 0.087 T). The moments within atomic spheres, whose radii are about 0.4 of each atom's shortest bond and so grow with it, are Co 0.61, Rh −0.09 μB.", "This is the lowest state found from nine collinear starts. On the structure relaxed from parallel spins, rougher runs with fewer k-points give the states these energies in meV per Co, by the share of Co–Co pairs that are opposed: parallel, 0; none at 2.92 Å, none at 4.13 Å and all at 5.76 Å, +0.5; half at 2.92 Å, all at 4.13 Å and half at 5.76 Å, +19.1; half at 2.92 Å, all at 4.13 Å and none at 5.76 Å, +19.3; all at 2.92 Å, none at 4.13 Å and none at 5.76 Å, +61. With the full k-points, and relaxed only where that promised a gain, the best other state lies within 0.1 meV per Co of it. The list leaves out further states, from +21 up."], "run_times": {"this_calculation": ["The learned potential PET-OMat, finite-difference Hessian to precondition DFT's relaxation, 9 runs: from 7 s to 14 s (both of those: 4 atoms) on 4 vCPUs (AMD EPYC), summing to 93 s."]}}], "notes_on_the_results": {"notes": ["Learned potentials relaxed some other structures of this formula and put them higher, and DFT didn't calculate them, so one may still be lower. The nearest is in space group Fm-3m, and is estimated to lie about 20 meV per atom higher.", "The relaxed crystal is itself among the listed phases, one from Alexandria.", "The magnetic order is undecided, since the lowest states are too close to rank with confidence.", "Its electrons could fill whole bands, but these overlap the next by at least 1.55 eV."]}, "run_times": {"relaxation_and_ground_state": ["The learned potential PET-OMat, first guess at the structure, which DFT may not use (4 atoms): 10 s on 4 vCPUs (AMD EPYC).", "Our DFT code, r²SCAN single point, 11 runs: from 5 s (4 atoms, 968 k-points, light settings) to 29 s (16 atoms, 242 k-points, spin-polarised, light settings) on 4 vCPUs (AMD EPYC), summing to 2.1 min.", "Our DFT code, r²SCAN single point, 4 runs (spin-polarised): from 13 s to 21 s (both of those: 16 atoms, 256 k-points, light settings) on 16 vCPUs (AMD EPYC), summing to 66 s.", "Our DFT code, r²SCAN relaxation (4 atoms, 810 k-points, spin-polarised, 5 steps): 12 s on 4 vCPUs (AMD EPYC).", "Our DFT code, r²SCAN relaxation, 2 runs (spin-polarised): 11 s (8 atoms, 400 k-points, 6 steps) and 17 s (4 atoms, 4,096 k-points, 5 steps) on 16 vCPUs (AMD EPYC).", "Our DFT code, r²SCAN single point (8 atoms, 512 k-points, spin-polarised, light settings): 27 s on 4 vCPUs (AMD EPYC).", "Our DFT code, r²SCAN single point with band energies (8 atoms, 2,048 k-points, bands at 207 k-points, spin-polarised): 10 s on 16 vCPUs (AMD EPYC).", "Together these used 39 vCPU-minutes."]}}